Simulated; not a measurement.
{"formula": "CaYbH2Cl2", "space_group": "P4mm", "property": "phonon spectrum", "method": {"name": "harmonic phonons by finite displacements in r²SCAN", "program": "The DFT code for the forces and phonopy 4.13 for the interpolation, with our own scripts for the force constants and sums", "known_error": "In our tests of r²SCAN on insulators without moments, the highest optical frequency at Γ, without any longitudinal shift, was typically 1.3% from the measured one (91 crystals) and the entropy at 298 K 1.2% (62), with nine in ten within about 6 and 4%, but one soft polar mode was 30% too low."}, "notes": ["The force constants are from frozen waves at 7 distinct wavevectors, on a superlattice that is at least 10 Å across.", "The LO–TO splitting is from Born charges and ε∞ found by perturbation theory with r²SCAN.", "The optical frequencies at Γ are without the shift of the longitudinal modes.", "The sums over the modes are given whether or not the crystal survives to each temperature, and leave out anharmonicity and thermal expansion.", "An instability between the calculated wavevectors could be missed, as could a weak one to a uniform strain.", "The Debye temperature is that of a Debye spectrum with the same mean frequency, and can lie far from the usual one, which rests on the sound waves.", "The dispersion's lines are in the reciprocal axes of the conventional cell, and run from Γ up to the wave that doubles the primitive cell. A point with * is interpolated, which is least sure for the lowest branches, and can make a real mode imaginary. At ζ = 0 the longitudinal modes have their shift for that direction.", "The values leave out spin–orbit coupling.", "The remaining notes are on the crystal's structure and ground state.", "r²SCAN binds trivalent Yb too weakly, by about 0.6 eV for each Yb atom beyond its usual error, and divalent YbCl₂ by 0.4, in our tests against measurement.", "r²SCAN puts ytterbium's filled 4f states too high, so the real gap may be much wider than r²SCAN's.", "The ground state's two gaps alone don't show whether spin–orbit coupling has inverted the bands.", "With spin–orbit coupling a gap in r²SCAN is usually too narrow, unless the bands are inverted, so it needn't be nearer the real one than the gap without."], "values": {"has_imaginary_modes": false, "highest_frequency_cm-1": 1122, "optical_frequencies_at_gamma_cm-1": [108, 108, 110, 159, 167, 167, 200, 200, 223, 841, 841, 967, 1010, 1010, 1045], "highest_longitudinal_frequency_at_gamma_cm-1": 1119, "frequencies_at_zone_boundary_cm-1": {"Z": [49, 49, 52, 96, 96, 118, 166, 166, 193, 201, 201, 241, 841, 841, 967, 1010, 1010, 1122], "X": [64, 80, 100, 130, 142, 151, 157, 162, 168, 197, 210, 254, 917, 950, 963, 975, 989, 1002], "R": [66, 80, 93, 123, 124, 154, 156, 165, 170, 209, 214, 252, 917, 950, 960, 975, 989, 996], "M": [70, 99, 99, 134, 152, 152, 159, 171, 205, 205, 223, 223, 815, 851, 960, 960, 1059, 1069], "A": [75, 100, 100, 146, 157, 158, 158, 166, 203, 203, 222, 222, 815, 850, 960, 960, 1054, 1063]}, "dispersion_cm-1": {"(ζ, 0, 0)": {"ζ = 0": [0, 0, 0, 108, 109, 110, 159, 167, 190, 200, 217, 223, 841, 936, 967, 1010, 1014, 1045], "ζ = 1/8*": [30, 31, 48, 107, 110, 122, 158, 167, 191, 197, 215, 227, 848, 940, 967, 1006, 1013, 1037], "ζ = 1/4*": [54, 57, 83, 112, 119, 127, 167, 171, 188, 191, 207, 238, 867, 950, 967, 991, 1009, 1019], "ζ = 3/8*": [63, 74, 99, 125, 129, 134, 167, 173, 174, 194, 206, 249, 895, 960, 969, 969, 1000, 1004], "ζ = 1/2": [64, 80, 100, 130, 142, 151, 157, 162, 168, 197, 210, 254, 917, 950, 963, 975, 989, 1002]}, "(ζ, ζ, 0)": {"ζ = 0": [0, 0, 0, 108, 109, 110, 159, 167, 190, 200, 217, 223, 841, 936, 967, 1010, 1014, 1045], "ζ = 1/8*": [41, 42, 64, 108, 118, 124, 158, 171, 186, 203, 210, 228, 839, 956, 967, 991, 1020, 1031], "ζ = 1/4*": [61, 74, 93, 123, 131, 136, 175, 183, 184, 191, 210, 230, 834, 936, 966, 985, 1014, 1039], "ζ = 3/8*": [68, 93, 99, 127, 147, 148, 169, 172, 199, 209, 218, 219, 826, 873, 962, 968, 1046, 1059], "ζ = 1/2": [70, 99, 99, 134, 152, 152, 159, 171, 205, 205, 223, 223, 815, 851, 960, 960, 1059, 1069]}, "(0, 0, ζ)": {"ζ = 0": [0, 0, 0, 108, 108, 127, 167, 167, 195, 200, 200, 240, 841, 841, 967, 1010, 1010, 1119], "ζ = 1/8*": [17, 17, 19, 106, 106, 126, 167, 167, 195, 200, 200, 240, 841, 841, 967, 1010, 1010, 1120], "ζ = 1/4*": [32, 32, 35, 103, 103, 123, 166, 166, 194, 200, 200, 241, 841, 841, 967, 1010, 1010, 1121], "ζ = 3/8*": [44, 44, 48, 98, 98, 120, 166, 166, 193, 201, 201, 241, 841, 841, 967, 1010, 1010, 1122], "ζ = 1/2": [49, 49, 52, 96, 96, 118, 166, 166, 193, 201, 201, 241, 841, 841, 967, 1010, 1010, 1122]}}, "density_of_states": {"bin_width_cm-1": 100, "percent_of_modes": [16, 36, 14, 0, 0, 0, 0, 0, 7, 16, 11, 0]}, "mean_frequency_cm-1": 420, "mean_frequency_by_element_cm-1": {"Ca": 181, "Yb": 86, "H": 959, "Cl": 168}, "debye_temperature_of_the_mean_frequency_K": 806, "widest_gap_cm-1": 561, "branch_groups": [{"branches": 12, "range_cm-1": [0, 254], "kinetic_energy_percent": {"Cl": 50, "Yb": 25, "Ca": 25}}, {"branches": 6, "range_cm-1": [815, 1122], "kinetic_energy_percent": {"H": 100}}], "zero_point_energy_meV_per_atom": 78.1, "vibrational_free_energy_meV_per_atom": {"50 K": 78, "100 K": 75, "200 K": 61, "298 K": 39, "600 K": -61, "1000 K": -245}, "vibrational_entropy_J_per_K_mol_atoms": {"50 K": 2.6, "100 K": 8.5, "200 K": 17.8, "298 K": 24.4, "600 K": 38.3, "1000 K": 50.0}, "isochoric_heat_capacity_J_per_K_mol_atoms": {"50 K": 5.4, "100 K": 11.4, "200 K": 15.4, "298 K": 17.6, "600 K": 21.9, "1000 K": 23.7}, "isochoric_specific_heat_at_298_K_J_per_g_K": 0.37, "mean_on_site_force_constant_N_per_m": {"Ca": 89, "Yb": 94, "H": 55, "Cl": 64}, "rms_displacement_along_one_axis_at_298_K_Å": {"Ca": 0.098, "Yb": 0.095, "H": 0.149, "Cl": 0.104}, "rms_displacement_along_one_axis_at_0_K_Å": {"Ca": 0.052, "Yb": 0.036, "H": 0.134, "Cl": 0.056}, "rms_displacement_by_axis_at_298_K_Å": {"Ca": {"c": 0.115, "perpendicular to c": 0.088}, "Yb": {"c": 0.111, "perpendicular to c": 0.085}, "H": {"c": 0.152, "perpendicular to c": 0.147}, "Cl": {"c": 0.112, "perpendicular to c": 0.1}}}, "structure": {"cell": {"a": 3.781, "c": 6.89}, "sites": [["Ca", "1a", 0, 0, 0], ["Yb", "1b", 0.5, 0.5, 0.3836], ["H", "2c", 0.5, 0, 0.1946], ["Cl", "1a", 0, 0, 0.5381], ["Cl", "1b", 0.5, 0.5, 0.8422]], "relaxed_in": "r²SCAN", "starting_structure": "a calculated one from the Open Quantum Materials Database"}, "ground_state": {"method": "r²SCAN", "program": "dft", "energy_above_hull_meV_per_atom": 4, "magnetic_order": "none"}, "notes_on_the_results": {"notes": ["The zone's boundary is listed only where a wave doubles the cell. The softest mode there has 85% of its kinetic energy on Yb, and moves the atoms mostly perpendicular to c. Yb moves furthest."]}, "run_times": {"this_property": ["r²SCAN single point, 11 runs (6 atoms, 512 k-points): 14 to 38 s each on 4 vCPUs (Intel Xeon), summing to 6.0 min.", "r²SCAN single point, 34 runs: from 10 s (12 atoms, 256 k-points) to 65 s (24 atoms, 128 k-points) on 16 vCPUs, summing to 16 min.", "r²SCAN DFPT permittivity and Born charges with their ground state (6 atoms, 384 k-points, 1,536-point k-mesh for the field's response in a reduced basis, 3,240-point k-mesh for the sum of the electric susceptibility): 39 s on 16 vCPUs (AMD EPYC).", "phonopy, phonon spectrum and thermal properties from given force constants (6 atoms): 3 s on 4 vCPUs (AMD EPYC).", "phonopy, phonon density of states from given force constants (6 atoms): 3 s on 4 vCPUs (AMD EPYC).", "phonopy, phonon dispersion from given force constants (6 atoms): 3 s on 4 vCPUs (AMD EPYC).", "Together these used 4.8 vCPU-hours."]}}